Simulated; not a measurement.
{"step": "Ru(C6H6)(chd)* → Ru(cyclo[CCHCHCHCHCH])(chd)* + H*", "covered_by": "NH*, 12 in the cell, or 7.5 a nm²", "abbreviations": {"chd": "1,3-cyclohexadiene, C6H8", "C6H6": "benzene, C6H6"}, "face": "Ru(0001)", "about": "Part of a network of reactions for the thermal atomic layer deposition of Ru on itself. The slab was cut from the crystal at rev-vdW-DF2's lattice (a = 2.711, c = 4.276 Å), and is 6.4 Å thick, with its lowest 50% of atoms held. In rev-vdW-DF2's tests of this slab with Cl, CO and an adatom, a finer k-mesh than the energies' moved an energy of adsorption by up to 0.01 eV (0.5%), a wider cell (where the site was the same) by 0.01 eV (0.6%), and more held layers by 0.07 eV (3.3%), where the percentages are of those energies' mean size.", "method": "Plane-wave PAW DFT in our DFT code. rev-vdW-DF2 made the structures and vibrations, from starts that learned potentials proposed, and r²SCAN+rVV10, optB88-vdW and RPBE are single points on those structures. optB88-vdW is close kin to rev-vdW-DF2, so their agreement shows little. RPBE has no dispersion, so it binds large fragments too weakly, to the slab and to each other. A star marks what is adsorbed. Energies are electronic, with no zero-point energy unless they say so. PET-MAD ran with D3 dispersion. The slab is Ru100, with its lowest 50 atoms held, in a cell of 1.59 nm² by 27.5 Å, with a dipole correction. Its k-mesh is 2×2 shifted for structures and 3×3 shifted for energies, which are extrapolated from a Gaussian smearing of 0.2 eV. Each energy had a search for lower electronic states. rev-vdW-DF2's also tested for a magnet, and the other methods have spin only where it found one. In a bond or a structure the slab's atoms are marked (s) and the layer's (l), and z is from the slab's highest atom under the layer alone. Atoms count as bonded within 1.22 times the sum of their covalent radii plus 0.1 Å, and hollows of different stacking aren't told apart. Wavenumbers are with the slab held still, so by the reduced mass the stretch of a bond to one of its atoms is too low, by up to about half where that atom is much the lighter. The layer is held still too, so the stretch of a heavy atom's bond to one of its light atoms can be several times too low. The layer's copies are spectators, and whatever the equation names is added to them. Every structure has that same count, which stay whole on the slab but are arranged anew, and its energy is taken against the layer alone, as its own search arranged it, which needn't be the lowest way. What is added can squeeze the spectators into the rest of a small cell, which can cost more than on a wide face at this coverage. Only a metal atom that is added, bare or in a complex, may bond to spectators, and not if one of its ligands is their like. Any other bond to one counts as another species, and so as another step. Whether such a layer would form, or last at a process's temperature, isn't tested here. Each reactant and product is at its lowest found, in a cell of its own with the whole layer. But Ru(C6H6)(chd)* was sought by landing the free molecule, so a lower form may lie behind a barrier. A path may pass through such a form, and the values still count from the given one.", "the_layer_alone_in_rev-vdW-DF2": {"copies_by_their_bonds": {"N to 3 Ru": 12}}, "search": "The learned potential PET-MAD began 18 scans and 40 guesses with the bonds half made, tried tops in 112 further arrangements of the spectators, and refined the lowest. DFT tried 3 of its lowest paths, and a lower one may exist. Moves between sites, of the spectators too, are taken to be faster than the step.", "known_errors": ["Against 15 barriers of small molecules on Ru, Rh, Ir and NiAl, derived from measurements (three are those of functionals that match molecular beams, one of them RPBE), the mean absolute error was 0.41 eV (46% of the mean size) in rev-vdW-DF2, 0.50 (55%) in r²SCAN+rVV10, 0.35 (39%) in optB88-vdW and 0.16 (18%) in RPBE. On average rev-vdW-DF2 put the 7 from the gas 0.56 eV (77%) too low, the 5 splittings on the surface 0.29 eV (31%) too low and the 3 recombinations 0.28 eV (22%) too high. In rev-vdW-DF2, 29 differences between them of over 0.2 eV (0.87 on average) were 58% off, and 86% had the right sign. So rev-vdW-DF2 missed our pass mark (0.2 eV and 25%, with differences under 50% off and 85% right in sign). RPBE met it. Trends between faces are barely tested. No measured case had a halogen, a precursor or a large ligand, or was on Mo or a silicide.", "In all 26 whole reactions that were checked against tabulated enthalpies (of metal halides, carbonyls and RuO₄), all four methods put the way from the gaseous precursor to the film too far uphill, by a mean 1.6 to 1.9 eV a molecule (47% to 57% of the mean size). Their spread doesn't show this error, and how it's shared among the steps is unknown.", "That check is of clean faces. Among spectators only two values were checked, water's binding among O on Ru and CO's barrier to burning among O on Rh (with 0.44 of a layer, against the measured 0.5), and the mean absolute error was 0.18 eV (20% of the mean size) in rev-vdW-DF2, 0.33 (37%) in r²SCAN+rVV10, 0.18 (21%) in optB88-vdW and 0.27 (30%) in RPBE. These are too few for a pass.", "A lower arrangement may exist. A fragment that is no step's reactant has seldom had such a start.", "Of 161 random states and tops on covered faces, a search twice as long from another seed found one lower by over 0.1 eV for 29 (18%), by 1.12 eV at most, and only a higher one for 25. It found one for 1 of the 2 that had none.", "In 14 random cases with no spin in the narrower cells, VASP's r²SCAN+rVV10 gave the saddles' heights over their two ends within 0.008 eV of this program's on average (1.0% of their mean size), and 0.04 eV at worst."], "outcome": "The top is a saddle that was converged on DFT's forces, with a negative curvature along its mode. DFT relaxations from its two sides gave the structures before and after it. Those could stop at 0.05 eV/Å, so either may be a shelf and no true minimum.", "top_above_the_reactants_eV": {"covered": {"rev-vdW-DF2": 0.94, "r²SCAN+rVV10": 0.92, "optB88-vdW": 1.03, "RPBE": 1.43, "range": "0.51 eV, 47% of their mean size (0.11 eV without RPBE)"}, "clean": {"rev-vdW-DF2": 0.69, "r²SCAN+rVV10": 0.74, "optB88-vdW": 0.68, "RPBE": 0.53}}, "top_above_the_free_molecule_eV": {"covered": {"rev-vdW-DF2": 0.11, "r²SCAN+rVV10": -0.18, "optB88-vdW": -0.02, "RPBE": 1.75, "range": "1.93 eV, 375% of their mean size (0.29 eV without RPBE)", "signs": "differ"}, "clean": {"rev-vdW-DF2": -1.06, "r²SCAN+rVV10": -1.41, "optB88-vdW": -0.97, "RPBE": 0.73}}, "rise_of_the_top_from_the_clean_face_eV": {"rev-vdW-DF2": 1.17, "r²SCAN+rVV10": 1.23, "optB88-vdW": 0.95, "RPBE": 1.02, "range": "0.28 eV, 26% of their mean size (0.28 eV without RPBE)", "signs": "agree"}, "rates": {"about": "By transition-state theory, at kT/h over the highest in free energy of the top and the two sides, with no tunnelling, diffusion or count of equivalent paths. Where two fragments meet, a constant is per site, and is to be multiplied by both coverages. The adsorbate's atoms vibrate harmonically on a rigid slab, with imaginary modes and those under 50 cm⁻¹ raised to that, which understates the entropy of what is loosely bound. They leave out the layer's own vibrations and the entropy of its arrangements. The products apart have no energy here, so no rise to them is counted.", "°C": [200, 300, 400], "forward": {"rev-vdW-DF2_zero_point_change_to_the_top_eV": -0.15, "rev-vdW-DF2_prefactor_over_the_top_at_300_°C_per_s": "7.7e+11", "log10_rate_constant_per_s": {"rev-vdW-DF2": [3.4, 4.9, 6.0], "r²SCAN+rVV10": [3.6, 5.1, 6.1], "optB88-vdW": [2.5, 4.1, 5.3], "RPBE": [-1.8, 0.6, 2.3], "range": [5.4, 4.5, 3.8], "range_without_RPBE": [1.1, 1.0, 0.8]}}, "from_the_gas": {"about": "Of an ideal gas that is trapped at every collision, and then either leaves or takes this step, on 15 sites a nm². It assumes a free way to where the path begins, which may be a ready hole in the layer, so the real chance may be orders of magnitude lower.", "collisions_per_site_and_s_at_10_Pa": [5000.0, 4600.0, 4200.0], "log10_chance_per_collision_if_the_way_in_is_free": {"rev-vdW-DF2": [-6.0, -5.9, -5.7], "r²SCAN+rVV10": [-3.0, -3.4, -3.6], "optB88-vdW": [-4.7, -4.8, -4.8], "RPBE": [-23.5, -20.3, -18.0], "range": [20.5, 16.9, 14.4], "range_without_RPBE": [3.0, 2.5, 2.1]}}}, "in_rev-vdW-DF2": {"apart": {"Ru(C6H6)(chd)*": "it lies clear of the slab"}, "along_the_path": {"before": {"eV_against_the_top_on_the_structures_mesh": -0.94, "parting_C16–H17_Å": 1.1, "bonded": "it lies clear of the slab"}, "top": {"eV_against_the_top_on_the_structures_mesh": 0.0, "parting_C16–H17_Å": 1.29, "bonded": "C to 1 Ru; H to 1 Ru"}, "after": {"eV_against_the_top_on_the_structures_mesh": -0.61, "parting_C16–H17_Å": 2.24, "bonded": "C to 1 Ru; H to 3 Ru"}}, "at_the_top": {"bonds_to_the_slab_Å": {"C16–Ru(s)": [2.39], "H17–Ru(s)": [1.75]}, "own_bonds_Å": {"Ru1–C2": 2.15, "Ru1–C4": 2.17, "C2–C4": 1.43, "Ru1–C6": 2.17, "C4–C6": 1.43, "C6–C8": 1.52, "C8–C11": 1.54, "Ru1–C14": 2.16, "C2–C14": 1.44, "C11–C14": 1.52, "Ru1–C16": 2.48, "C16–H17": 1.29, "Ru1–C18": 2.27, "C16–C18": 1.43, "Ru1–C20": 2.2, "C18–C20": 1.43, "Ru1–C22": 2.2, "C20–C22": 1.41, "Ru1–C24": 2.2, "C22–C24": 1.43, "Ru1–C26": 2.35, "C16–C26": 1.43, "C24–C26": 1.42}, "bader_charge_e": -0.19, "bader_charges_e": {"Ru1": 0.58, "C2": -0.13, "C4": -0.13, "C6": -0.1, "C8": 0.06, "C11": 0.06, "C14": -0.09, "C16": -0.16, "C18": -0.1, "C20": -0.08, "C22": -0.08, "C24": -0.1, "C26": -0.08}, "work_function_eV": {"the_layer_alone": 3.21, "with_it": 3.2}, "wavenumbers_cm-1": "145i 26 37 60 67 83 111 113 135 152 239 292 321 346 378 393 401 427 446 509 521 560 578 609 619 634 767 788 808 833 836 844 852 863 867 892 900 915 923 970 983 992 996 1011 1013 1053 1083 1101 1116 1124 1126 1161 1221 1242 1247 1297 1309 1338 1368 1384 1392 1407 1414 1436 1439 1452 1464 1557 2887 2901 2940 2960 2972 2984 3005 3029 3039 3065 3072 3101 3134", "to_the_nearest_spectators_Å": ["H19–H(l) 1.82", "Ru1–H(l) 2.41", "H27–N(l) 2.63"], "structure_Å": "Ru1 0.00 0.00 4.18; C2 -1.92 -0.98 4.28; H3 -2.74 -0.78 3.59; C4 -0.91 -1.96 4.00; H5 -0.91 -2.53 3.06; C6 0.14 -2.01 4.97; H7 1.03 -2.60 4.69; C8 -0.17 -2.02 6.46; H9 -0.47 -3.04 6.77; H10 0.74 -1.78 7.02; C11 -1.29 -1.00 6.77; H12 -2.17 -1.50 7.20; H13 -0.95 -0.27 7.52; C14 -1.69 -0.26 5.50; H15 -2.32 0.62 5.67; C16 1.26 1.12 2.36; H17 1.96 1.69 1.44; C18 2.06 0.40 3.31; H19 2.78 -0.33 2.94; C20 2.03 0.68 4.71; H21 2.70 0.14 5.38; C22 1.09 1.59 5.23; H23 1.04 1.80 6.30; C24 0.16 2.19 4.33; H25 -0.63 2.85 4.71; C26 0.26 1.97 2.93; H27 -0.41 2.52 2.25; Ru(s) 1.41 0.87 -0.01; H(l) 4.34 -0.92 2.21; H(l) -1.12 -0.63 2.14; N(l) -2.64 1.63 1.17"}}, "notes": ["Ru(C6H6)(chd)* is bound differently on the clean face (C to 1 Ru (×3)), so the two faces' values are of unlike states.", "In RPBE the reactant lies above the free molecule at this structure, so barriers and rates from that state mean little there."], "run_times": ["a search for a fragment's layers with the learned potential PET-MAD (162 atoms): 2,599 s on 16 vCPUs (AMD EPYC).", "anneals by molecular dynamics, and relaxations with a learned potential, and not DFT (124 atoms): 93 s on one shared H100.", "relaxations with a learned potential, and not DFT (124 atoms): 1 s on one shared H100.", "rev-vdW-DF2 relaxation of a slab in our DFT code, 4 runs (124 atoms): 105 to 121 s each on 16 vCPUs (AMD EPYC).", "rev-vdW-DF2 single point on a slab in our DFT code, with a search for lower electronic states, 4 runs (124 to 151 atoms): 66 to 1,303 s each on 16 vCPUs (AMD EPYC).", "a search for a fragment's poses with the learned potential PET-MAD (127 atoms): 364 s on 16 vCPUs (AMD EPYC).", "a search for a step's saddles with the learned potential PET-MAD, 2 runs (127 to 151 atoms): 897 to 2,564 s each on 16 vCPUs (AMD EPYC, Intel Xeon).", "a search for a fragment's poses among spectators with the learned potential PET-MAD (151 atoms): 615 s on 16 vCPUs (AMD EPYC).", "rev-vdW-DF2 search for a saddle and its ends in our DFT code, with the learned potential PET-MAD choosing the steps (151 atoms): 4,672 s on 16 vCPUs (Intel Xeon).", "r²SCAN+rVV10 single point on a slab in our DFT code, with a search for lower electronic states, 2 runs (124 to 151 atoms): 358 to 509 s each on 16 vCPUs (AMD EPYC).", "optB88-vdW single point on a slab in our DFT code, with a search for lower electronic states, 2 runs (124 to 151 atoms): 111 to 210 s each on 16 vCPUs (AMD EPYC).", "RPBE single point on a slab in our DFT code, with a search for lower electronic states, 2 runs (124 to 151 atoms): 78 to 139 s each on 16 vCPUs (AMD EPYC).", "rev-vdW-DF2 force constants of an adsorbate by finite differences in our DFT code, 5 runs (151 atoms): 1,329 to 2,777 s each on 16 vCPUs (AMD EPYC, Intel Xeon)."]}